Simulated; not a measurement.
{"formula": "Zr2IrAl8", "space_group": "P4/mmm", "property": "Bader charges", "method": {"name": "r²SCAN, with Bader's analysis of the density", "program": "our DFT code", "known_error": "In our tests on over 100 crystals, our DFT code's and VASP's mean charges of an element differed by 0.01 e in the median, and by about 0.3 e at most, in perchlorates, where our DFT code's match a calculation with all the electrons."}, "notes": ["Sites are numbered by element in the order of the structure's list, and are given only where an element's atoms differ by 0.05 e or more.", "A Bader charge is not an oxidation state: in a salt it's usually smaller, and in an alloy it also counts how the atoms share the space.", "Our own script averages the atoms' charges, and gives any maximum of the density on a bond between two like atoms of a non-metal or metalloid to those atoms.", "Electrons between the atoms, as in an electride, count as an atom's unless the density has a maximum there.", "The values leave out spin–orbit coupling."], "values": {"mean_charges_e": {"Zr": 0.92, "Ir": -5.18, "Al": 0.42}, "charges_of_unlike_sites_e": {"Al1": -0.31, "Al2": -0.43, "Al3": 1.21}, "mean_basin_volumes_Å3": {"Zr": 16.4, "Ir": 39.7, "Al": 14.4}}, "structure": {"cell": {"a": 4.159, "c": 10.845}, "sites": [["Zr", "2g", 0, 0, 0.3138], ["Ir", "1a", 0, 0, 0], ["Al", "2e", 0, 0.5, 0.5], ["Al", "2h", 0.5, 0.5, 0.3102], ["Al", "4i", 0, 0.5, 0.1259]], "relaxed_in": "r²SCAN", "starting_structure": "a calculated one from the Alexandria database"}, "ground_state": {"method": "r²SCAN", "program": "our DFT code", "energy_above_hull_meV_per_atom": 19, "magnetic_order": "none"}, "run_times": {"this_property": ["Our DFT code, r²SCAN single point with Bader charges (11 atoms, 486 k-points): 17 s on 4 vCPUs (AMD EPYC)."]}}